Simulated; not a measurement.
{"formula": "CaSiN2", "space_group": "Pbca", "property": "relaxed structure and ground state", "method": {"name": "r²SCAN", "program": "ABINIT 10.8.3", "in_general": "The crystal is relaxed with density functional theory in ABINIT, a plane-wave PAW code, using r²SCAN, a meta-GGA functional, with spin. DFT starts from a learned potential's guess (PET-MAD or PET-OMat) where that lies near the starting structure, and from the starting structure too where the guess goes far. A few collinear magnetic orders are tried wherever a moment survives, and the relaxation keeps the starting symmetry unless such an order lowers it. All this is at 0 K, for perfectly ordered crystals, without zero-point energy, spin–orbit coupling, a Hubbard U or long-range dispersion forces. ABINIT's PAW files are the JTH set, which was made with PBE.", "caveats": ["With this program's PAW files, the formation energies of some oxides, nitrides and fluorides lay 0.04 to 0.07 eV per atom from another program's in tests."]}, "structure": {"cell": {"a": 5.116, "b": 10.186, "c": 14.775}, "sites": [["Ca", "8c", 0.152, 0.2255, 0.1876], ["Ca", "8c", 0.2409, 0.5092, 0.5652], ["Si", "8c", 0.1837, 0.23, 0.4373], ["Si", "8c", 0.2273, 0.5165, 0.812], ["N", "8c", 0.0944, 0.5228, 0.2158], ["N", "8c", 0.1482, 0.7233, 0.0353], ["N", "8c", 0.1958, 0.5733, 0.4089], ["N", "8c", 0.223, 0.1798, 0.8383]], "relaxed_in": "r²SCAN", "starting_structure": "a measured one from the Crystallography Open Database", "before_relaxation": {"space_group": "Pbca", "cell": {"a": 5.123, "b": 10.207, "c": 14.823}, "sites": [["Ca", "8c", 0.1538, 0.2259, 0.1876], ["Ca", "8c", 0.2414, 0.5097, 0.565], ["Si", "8c", 0.1828, 0.23, 0.4372], ["Si", "8c", 0.2265, 0.5166, 0.8121], ["N", "8c", 0.0949, 0.5226, 0.2155], ["N", "8c", 0.1495, 0.7239, 0.0354], ["N", "8c", 0.1972, 0.5732, 0.409], ["N", "8c", 0.2238, 0.1798, 0.8382]]}}, "values": {"volume_Å3_per_atom": 12.03, "density_g_per_cm3": 3.32, "formation_energy_eV_per_atom": -1.437, "band_gap_eV": 4.0, "least_direct_gap_eV": 4.0, "magnetic_order": "none"}, "measured": ["Measured at 150 K: a = 5.123 Å, b = 10.207 Å and c = 14.823 Å (Gál et al., Inorganic Chemistry, 2004; COD 4311197). The relaxed volume is 0.7% smaller. In the measured cell, the relaxed fractional coordinates put every atom within 0.01 Å of its measured place."], "notes_on_the_results": {"notes": ["Relaxed CaSiN₂: space group Pbca, 64 atoms in the primitive cell, 12.03 Å³ per atom, 3.32 g/cm³", "Neighbours: Ca1 has 8 N at 2.43 to 3.10 Å, 2 Si at 3.02 and 3.10 Å and 1 Ca at 3.03 Å [2 more N at 3.67 to 3.70 Å]. Ca2 has 6 N (4 at 2.40 to 2.47 and 2 at 2.80 to 3.03 Å), 1 Si at 2.96 Å and 1 Ca at 3.03 Å [2 more N at 3.27 to 3.36 Å]. Si1 and Si2 have 4 N at 1.73 to 1.76 Å [SiN₄ tetrahedron, angles 104 to 120°]. N1 and N3 have 2 Si at 1.73 to 1.76 Å (126 to 130° apart) and 4 Ca (2 at 2.40 to 2.47 and 2 at 2.76 to 3.07 Å). N2 and N4 have 2 Si at 1.73 to 1.75 Å (131 to 136° apart) and 3 Ca (2 at 2.43 to 2.47 and 1 at 2.80 to 3.10 Å). The shortest Si–Si distance is 3.13 Å.", "Formation energy: −1.437 eV per atom, from fcc Ca (space group Fm-3m), Si (space group Fd-3m) and N₂ molecules.", "Magnetism: no moments survive from a start with parallel spins.", "Band gap (r²SCAN): 4.00 eV, direct, at Γ. The conduction bands are as low at a point near k = (0, 0.17, 0), to within 0.01 eV. Here k is in the reciprocal axes of the conventional cell."]}, "run_times": {"this_calculation": ["The learned potential PET-MAD, first guess at the structure, which DFT may not use (64 atoms): 13 s on 4 vCPUs (Intel Xeon).", "ABINIT, r²SCAN single point, 2 runs (64 atoms): 27 min (6 k-points, spin-polarised, light settings) and 29 min (30 k-points) on 16 vCPUs (Intel Xeon).", "The learned potential PET-OMat, finite-difference Hessian to precondition DFT's relaxation (64 atoms): 15 s on 4 vCPUs (AMD EPYC).", "ABINIT, r²SCAN relaxation (64 atoms, 6 k-points, 3 steps): 25 min on 16 vCPUs (Intel Xeon).", "ABINIT, r²SCAN single point with band energies (64 atoms, 16 k-points, bands at 40 k-points): 66 min on 16 vCPUs (Intel Xeon).", "Together these used 39 vCPU-hours."]}}